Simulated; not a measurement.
{"material": "amorphous SiO₂/largely crystalline HfO₂ with an oxide layer of 75% Sr and 25% Al", "family": "dipole layers between amorphous silica and largely crystalline hafnia", "design": {"dopant": "Al", "codopant": "Sr", "share": 75}, "added_cations_1e14_per_cm2": {"Al": 1.81, "Sr": 5.44}, "method": "Learned potentials made this structure. NEP89 quenched the two films, and PET-MAD relaxed them, and then, with every mass set to 25 u, melted the middle of the stack at 5000 K, held it at 3200 K for 4.5 ps, cooled it to 1400 K in 9 ps and then to 100 K, and relaxed it. r²SCAN at 500 eV (PAW, Γ point, dipole correction) then relaxed it for up to 12 steps, towards 0.12 eV/Å. Atoms tagged 0 stayed where the potentials put them, and those tagged 2 moved as one body. The undoped stacks' and crystalline oxides' values were calculated beforehand in the DFT code, with the same PAW files. A threshold shift is the vacuum step of a blank, which is the same stack with a layer of HfO₂, less this stack's.", "check_against_measurements": "This method missed its check: for six elements, differences between mean shifts were 0.32 V off, where 0.25 was allowed and predicting no change gives 0.44. That supports a large change's direction, and not its size. The other quantities are unchecked. Measured with Al alone, in other stacks: +40 mV for each 10¹⁴/cm² (Suarez-Segovia et al., IEEE Electron Device Letters), and +0.12 V for 0.56 nm of its oxide (Zheng et al., IEEE Transactions on Electron Devices, 2022). Measured with Sr alone, in other stacks: the most negative of five caps of unknown dose (Kirsch et al., Applied Physics Letters, 2008), whose shifts were 0.25 to 0.6 V in size (Sivasubramani et al., VLSI Symposium 2007).", "limits": "There is no silicon channel, gate metal or fixed charge, and the layer was put at the interface by hand. The potentials have no explicit long-range electrostatics. PET-MAD's energies favour large dipoles more than r²SCAN's do, so it probably exaggerates differences between layers. The slab's free faces can set its gap. The melt's height is fixed by an assumed volume for each oxide, which the added thickness mostly repeats.", "note": "This is one small glass. Its step scatters from glass to glass by 0.6 to 1.2 V, depending on the layer, so only the mean of many is a prediction. A state's shares are as the DFT code divides it among the atoms, and another division would give other shares.", "zero_of_the_shifts": "The blank only adds HfO₂ to HfO₂, which should shift nothing, yet its vacuum step lies 0.26 ± 0.05 V from that of the stack with no layer, for an unknown cause. So the zero of these shifts is unsure by about that much, and those from the blank were mostly more negative than the measured ones.", "threshold_shift_of_all_cells_V": {"mean": -0.864, "standard_error": 0.083, "cells": 128, "mean_from_the_stack_with_no_layer": -0.599}, "r2SCAN": {"vacuum_step_hafnia_less_silica_eV": 0.284, "slab_gap_eV": 3.625, "highest_filled_state_shares": {"O": 0.93, "Si": 0.0, "Hf": 0.04, "Sr": 0.03, "Al": 0.0}, "lowest_empty_state_shares": {"O": 0.67, "Si": 0.28, "Hf": 0.0, "Sr": 0.04, "Al": 0.0}, "threshold_shift_V": -1.844, "largest_force_left_eV_per_angstrom": 0.119, "dopants": {"Al": {"effective_coordination_number": 4.73, "oxygen_bond_angstrom": 1.843, "share_of_its_oxygens_on_Si": 0.0, "share_of_its_oxygens_on_Hf": 0.75}, "Sr": {"effective_coordination_number": 4.79, "oxygen_bond_angstrom": 2.528, "share_of_its_oxygens_on_Si": 0.47, "share_of_its_oxygens_on_Hf": 0.42}}, "Si_O_Si_bridges": 46, "oxygens_on_one_Si": 4, "O_O_bonds": 0}, "structure_from_the_learned_potentials": {"cell_angstrom": [10.5, 10.5, 29.0], "elements": "O O Si O O O O Si Si O O Si O O O Si O O Si Si Si O O Si O O O Si O O Si Si O O O O O Si Si O O O Si Si O O Si O O Si O O O O O O O O O Si O Si Si O O O O Si Si O O Si O Hf O Hf O Hf Hf O O Hf Hf O O O O Hf O O O O O O O Hf O Hf O Hf O Hf O O Hf O O Hf O O O Hf O Hf O O O O O Hf O O O Hf O O O O Hf Hf O Hf Hf Hf O O O Hf O O O O O Hf Sr Al Sr Al O O O Sr O O O Sr O O O Sr Sr", "tags": "01110100010100111001001000001100110001001010111011101010000110101111011111221112112122221122211211111212211122222222111112111212122112122221122211111111111111111", "positions_angstrom": [[2.293, 9.936, 7.241], [7.796, 0.476, 10.085], [5.262, 7.875, 12.149], [2.84, 5.602, 10.743], [10.026, 10.475, 7.446], [9.692, 7.291, 12.128], [7.614, 9.796, 6.137], [3.198, 8.731, 6.646], [0.568, 2.601, 8.714], [1.512, 2.452, 13.018], [9.346, 1.275, 5.349], [3.973, 0.244, 11.625], [1.461, 1.271, 8.722], [9.196, 4.045, 5.48], [4.034, 1.578, 12.611], [6.616, 6.251, 9.83], [6.397, 8.184, 13.213], [6.15, 9.936, 8.293], [1.002, 10.329, 8.14], [7.628, 4.091, 11.734], [3.392, 6.002, 7.523], [3.493, 7.612, 7.799], [9.06, 4.89, 11.48], [0.441, 7.893, 5.846], [5.853, 1.203, 6.331], [0.282, 7.858, 7.488], [1.754, 5.787, 7.589], [6.083, 5.442, 6.788], [8.117, 6.863, 10.005], [5.132, 0.369, 10.529], [0.398, 6.431, 8.298], [9.341, 2.633, 6.27], [6.635, 4.771, 10.583], [3.25, 3.042, 10.706], [2.081, 8.043, 5.574], [0.166, 2.857, 7.172], [4.703, 9.292, 6.165], [2.869, 4.294, 9.756], [6.062, 10.117, 6.676], [10.09, 9.16, 5.265], [7.047, 4.099, 13.214], [6.029, 2.026, 8.792], [3.024, 5.756, 12.344], [9.2, 10.286, 6.041], [0.82, 9.484, 9.556], [1.376, 3.875, 9.272], [0.974, 10.067, 11.07], [9.614, 5.577, 7.702], [10.127, 0.5, 11.38], [2.875, 2.769, 12.299], [9.724, 2.366, 9.574], [6.267, 6.156, 8.231], [4.222, 6.753, 12.778], [4.55, 5.86, 6.321], [2.434, 0.29, 11.124], [10.116, 6.56, 5.334], [7.469, 5.895, 6.015], [5.995, 3.833, 6.792], [8.076, 2.392, 7.249], [6.295, 0.565, 9.452], [4.278, 9.256, 12.254], [9.087, 5.544, 6.126], [8.977, 1.442, 10.653], [3.85, 4.76, 8.492], [1.103, 8.94, 12.237], [1.655, 6.376, 12.994], [5.65, 7.308, 10.658], [0.544, 7.612, 13.012], [6.465, 2.39, 7.274], [8.188, 2.501, 11.626], [0.215, 6.452, 9.892], [9.391, 6.35, 10.853], [4.89, 4.686, 18.083], [8.342, 0.883, 19.64], [4.731, 0.55, 21.726], [8.223, 1.812, 23.304], [9.95, 9.926, 20.102], [1.192, 6.06, 19.622], [3.012, 3.507, 18.215], [6.469, 2.963, 23.733], [10.236, 3.563, 16.118], [6.518, 8.688, 18.345], [9.969, 4.398, 22.202], [10.038, 1.965, 19.744], [4.73, 5.8, 21.72], [9.976, 0.522, 23.679], [1.22, 0.556, 21.721], [4.725, 7.06, 23.302], [3.003, 3.762, 16.205], [2.958, 7.177, 19.597], [9.979, 8.213, 23.732], [8.226, 8.528, 21.918], [4.728, 8.527, 21.913], [6.52, 1.914, 19.745], [6.532, 7.163, 19.828], [4.724, 1.812, 23.305], [4.486, 10.13, 17.98], [4.765, 6.098, 19.544], [8.248, 7.576, 17.986], [6.529, 3.375, 18.354], [2.88, 8.036, 16.225], [1.221, 1.813, 23.303], [8.335, 2.101, 17.888], [1.22, 3.28, 21.912], [1.222, 7.063, 23.298], [2.984, 9.941, 20.072], [1.329, 2.194, 17.954], [10.043, 3.44, 18.098], [6.48, 0.522, 23.676], [4.723, 3.274, 21.91], [2.972, 5.77, 23.664], [9.976, 9.65, 22.205], [8.219, 5.806, 21.721], [2.972, 4.393, 22.199], [8.22, 3.279, 21.914], [1.214, 5.803, 21.718], [3.982, 0.871, 15.416], [3.009, 4.706, 20.011], [6.456, 9.975, 16.423], [9.978, 8.653, 18.52], [1.18, 9.927, 18.096], [2.973, 8.21, 23.73], [2.982, 2.002, 19.833], [4.603, 0.814, 19.665], [9.966, 4.683, 19.989], [6.474, 5.77, 23.678], [9.923, 7.224, 19.945], [6.473, 8.212, 23.735], [2.896, 8.586, 18.092], [6.479, 9.646, 22.207], [8.231, 0.555, 21.723], [1.292, 0.847, 19.57], [8.229, 6.019, 19.571], [6.472, 4.397, 22.204], [8.43, 10.121, 18.006], [9.971, 2.964, 23.732], [2.973, 0.521, 23.672], [8.225, 7.06, 23.306], [2.972, 2.962, 23.73], [0.981, 7.389, 17.979], [6.469, 9.89, 19.971], [1.225, 8.53, 21.908], [9.97, 5.772, 23.674], [2.976, 9.646, 22.205], [1.642, 1.816, 15.547], [7.837, 0.792, 16.603], [4.942, 3.26, 14.75], [5.118, 0.858, 16.714], [8.85, 0.642, 15.194], [4.689, 2.14, 17.989], [0.059, 7.796, 14.504], [4.472, 9.034, 14.906], [3.389, 4.268, 12.95], [4.884, 7.582, 18.015], [8.178, 4.646, 18.048], [8.96, 2.846, 14.292], [1.251, 4.766, 18.096], [6.488, 2.072, 16.267], [6.522, 4.619, 20.059], [8.414, 8.959, 14.319], [1.452, 5.988, 15.935]]}, "structure_after_r2SCAN": {"cell_angstrom": [10.5, 10.5, 29.0], "elements": "O O Si O O O O Si Si O O Si O O O Si O O Si Si Si O O Si O O O Si O O Si Si O O O O O Si Si O O O Si Si O O Si O O Si O O O O O O O O O Si O Si Si O O O O Si Si O O Si O Hf O Hf O Hf Hf O O Hf Hf O O O O Hf O O O O O O O Hf O Hf O Hf O Hf O O Hf O O Hf O O O Hf O Hf O O O O O Hf O O O Hf O O O O Hf Hf O Hf Hf Hf O O O Hf O O O O O Hf Sr Al Sr Al O O O Sr O O O Sr O O O Sr Sr", "tags": "01110100010100111001001000001100110001001010111011101010000110101111011111221112112122221122211211111212211122222222111112111212122112122221122211111111111111111", "positions_angstrom": [[2.293, 9.936, 7.241], [7.827, 0.447, 10.031], [5.376, 7.88, 12.077], [2.887, 5.597, 10.717], [10.026, 10.475, 7.446], [9.788, 7.17, 12.188], [7.614, 9.796, 6.137], [3.198, 8.731, 6.646], [0.568, 2.601, 8.714], [1.546, 2.532, 12.903], [9.346, 1.275, 5.349], [4.002, 0.213, 11.622], [1.461, 1.271, 8.722], [9.196, 4.045, 5.48], [4.038, 1.56, 12.579], [6.679, 6.247, 9.819], [6.588, 8.205, 13.041], [6.15, 9.936, 8.293], [1.002, 10.329, 8.14], [7.739, 4.078, 11.685], [3.392, 6.002, 7.523], [3.493, 7.612, 7.799], [9.192, 4.804, 11.347], [0.441, 7.893, 5.846], [5.853, 1.203, 6.331], [0.282, 7.858, 7.488], [1.754, 5.787, 7.589], [6.083, 5.442, 6.788], [8.181, 6.858, 10.026], [5.172, 0.373, 10.538], [0.398, 6.431, 8.298], [9.341, 2.633, 6.27], [6.715, 4.766, 10.558], [3.314, 3.028, 10.651], [2.081, 8.043, 5.574], [0.166, 2.857, 7.172], [4.703, 9.292, 6.165], [2.882, 4.288, 9.746], [6.062, 10.117, 6.676], [10.09, 9.16, 5.265], [7.276, 4.178, 13.185], [6.029, 2.026, 8.792], [3.162, 5.751, 12.306], [9.2, 10.286, 6.041], [0.837, 9.464, 9.528], [1.382, 3.869, 9.278], [1.004, 10.042, 11.042], [9.614, 5.577, 7.702], [10.162, 0.486, 11.338], [2.958, 2.794, 12.251], [9.72, 2.354, 9.546], [6.267, 6.156, 8.231], [4.384, 6.719, 12.71], [4.55, 5.86, 6.321], [2.473, 0.239, 11.092], [10.116, 6.56, 5.334], [7.469, 5.895, 6.015], [5.995, 3.833, 6.792], [8.076, 2.392, 7.249], [6.312, 0.565, 9.449], [4.355, 9.232, 12.232], [9.087, 5.544, 6.126], [8.995, 1.411, 10.623], [3.85, 4.76, 8.492], [1.126, 8.898, 12.175], [1.799, 6.366, 12.964], [5.69, 7.321, 10.566], [0.662, 7.573, 13.012], [6.465, 2.39, 7.274], [8.195, 2.463, 11.574], [0.27, 6.476, 9.884], [9.463, 6.322, 10.857], [5.441, 4.727, 17.805], [8.902, 0.942, 19.398], [5.305, 0.614, 21.471], [8.797, 1.876, 23.05], [10.521, 9.987, 19.834], [1.746, 6.126, 19.396], [3.555, 3.544, 18.002], [7.043, 3.027, 23.479], [10.79, 3.654, 15.914], [7.061, 8.735, 18.114], [10.543, 4.461, 21.948], [10.589, 2.03, 19.52], [5.304, 5.863, 21.465], [10.55, 0.585, 23.424], [1.794, 0.619, 21.466], [5.299, 7.123, 23.047], [3.467, 3.766, 15.99], [3.53, 7.223, 19.365], [10.553, 8.276, 23.477], [8.8, 8.592, 21.664], [5.302, 8.59, 21.658], [7.079, 1.975, 19.486], [7.083, 7.237, 19.569], [5.298, 1.876, 23.05], [5.107, 10.153, 17.725], [5.329, 6.132, 19.283], [8.799, 7.638, 17.724], [7.085, 3.434, 18.098], [3.348, 8.048, 16.015], [1.795, 1.876, 23.049], [8.904, 2.172, 17.652], [1.794, 3.343, 21.657], [1.796, 7.126, 23.044], [3.549, 9.988, 19.795], [1.862, 2.242, 17.746], [10.591, 3.507, 17.9], [7.054, 0.585, 23.422], [5.297, 3.337, 21.655], [3.546, 5.834, 23.409], [10.55, 9.713, 21.95], [8.793, 5.869, 21.466], [3.546, 4.456, 21.945], [8.794, 3.342, 21.659], [1.789, 5.867, 21.464], [4.513, 0.913, 15.219], [3.595, 4.761, 19.762], [7.04, 10.033, 16.116], [10.525, 8.708, 18.259], [1.742, 9.994, 17.82], [3.547, 8.274, 23.475], [3.538, 2.046, 19.594], [5.167, 0.864, 19.419], [10.52, 4.752, 19.738], [7.048, 5.834, 23.423], [10.467, 7.295, 19.694], [7.047, 8.275, 23.48], [3.429, 8.617, 17.877], [7.053, 9.709, 21.953], [8.805, 0.618, 21.468], [1.84, 0.89, 19.332], [8.784, 6.089, 19.323], [7.046, 4.46, 21.949], [8.972, 10.193, 17.743], [10.545, 3.027, 23.477], [3.547, 0.584, 23.417], [8.799, 7.123, 23.051], [3.546, 3.025, 23.475], [1.544, 7.447, 17.776], [7.041, 9.952, 19.72], [1.799, 8.593, 21.653], [10.544, 5.835, 23.419], [3.55, 9.709, 21.95], [2.095, 1.738, 15.433], [8.413, 0.9, 16.369], [5.376, 3.31, 14.608], [5.688, 0.914, 16.483], [9.415, 0.746, 14.954], [5.231, 2.18, 17.751], [0.262, 7.812, 14.513], [4.981, 9.064, 14.846], [3.523, 4.258, 12.89], [5.438, 7.62, 17.736], [8.729, 4.712, 17.81], [9.594, 2.955, 14.031], [1.812, 4.812, 17.894], [7.031, 2.126, 16.062], [7.07, 4.691, 19.796], [8.651, 9.042, 14.298], [1.902, 5.963, 15.76]]}, "run_times": ["melt and quench of 2 cells with the learned potential PET-MAD, 64 runs (161 atoms): 2,512 to 5,317 s each on 4 vCPUs (AMD EPYC, Intel Xeon).", "r²SCAN relaxation, 128 runs (161 atoms): 124 to 1,238 s each on 16 vCPUs (AMD EPYC, Intel Xeon).", "HSE06 single point, 4 runs (161 atoms): 548 to 778 s each on 16 vCPUs (AMD EPYC, Intel Xeon)."]}